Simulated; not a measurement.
{"formula": "Ag4ZrS4", "space_group": "I-42m", "property": "band gap", "method": {"name": "HSE06, without phonons or spin–orbit coupling, but for the values that name the coupling", "program": "dft", "known_error": "In our tests on nine compounds of Cu with an early transition metal, HSE06 was usually too wide, by 0.3 eV on average, and in two such oxides of Ag it was within 0.25."}, "notes": ["Coordinates of k are in the reciprocal axes of the conventional cell."], "structure": {"cell": {"a": 6.127, "c": 11.105}, "sites": [["Ag", "4c", 0, 0.5, 0], ["Ag", "4e", 0, 0, 0.2829], ["Zr", "2a", 0, 0, 0], ["S", "8i", 0.2294, 0.2294, 0.1262]], "relaxed_in": "r²SCAN", "starting_structure": "a calculated one from the Alexandria database"}, "values": {"band_gap_eV": 2.25, "gap_type": "indirect", "valence_top_at": "zone-boundary point k = (0.5, 0.5, 0)", "conduction_bottom_at": "Γ", "least_direct_gap_eV": 2.86, "least_direct_gap_at": "Γ", "band_gap_with_spin_orbit_eV": 2.24}, "ground_state": {"method": "r²SCAN", "program": "dft", "energy_above_hull_meV_per_atom": 51, "band_gap_eV": 1.6, "magnetic_order": "none"}, "notes_on_the_results": {"notes": ["The gap with spin–orbit coupling is HSE06's, less the 0.01 eV that the coupling takes from the gap in r²SCAN on this structure."]}, "run_times": {"this_property": ["HSE06 single point with band energies (9 atoms, 75 k-points, bands at 5 k-points): 44 s on 16 vCPUs (AMD EPYC).", "r²SCAN+SOC single point with band energies (9 atoms, 75 k-points, with a search for the band edges over many further k-points): 40 s on 16 vCPUs (AMD EPYC).", "Together these used 22 vCPU-minutes.", "Of these, the runs added for a study of the band edges with spin–orbit coupling (methods run: r²SCAN+SOC) used 11 vCPU-minutes.", "A calculation may also rest on runs that weren't added for it."]}}